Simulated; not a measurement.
{"formula": "FeSbTe", "space_group": "P2_1/c", "property": "relaxed structure and formation energy", "method": {"name": "r²SCAN", "program": "dft", "known_error": "On magnetic metals in our tests, it missed measured formation enthalpies by 0.08 eV per atom and volumes by 2% on average. Its competing phases and elements may have used one too. Put on one zero, their energies agreed within 0.13 meV per atom in nine of ten, but about one magnetic run in fifty ended in another state."}, "notes": ["A learned potential took the relaxation's first steps, and DFT finished it. No distortion of lower symmetry was looked for, except any that an order of spins or orbitals brings, so the crystal may be unstable against one.", "The values with spin–orbit coupling rest on a further run, with no atom moved and the spins started along c. All the others leave it out.", "The hull is built from a list of measured and predicted phases of these elements, in the same method. Most of those were relaxed by a learned potential and then loosely by DFT, which in a few left the potential's cell as it was.", "In our tests the cohesive energies of 22 transition metals missed by 0.4 eV per atom on average, and a compound carries its elements' errors in proportion.", "The states at the Fermi level are averaged over about 0.1 eV.", "A non-collinear magnetic order, of which none was calculated, may be lower.", "r²SCAN can give a metal moments that are too large, or that the real one lacks, and can choose the wrong order."], "values": {"formation_energy_eV_per_atom": -0.008, "energy_above_hull_meV_per_atom": 82, "cohesive_energy_eV_per_atom": 3.17, "band_gap_eV": 0.0, "states_at_fermi_level_per_eV_per_atom": 0.13, "unenhanced_sommerfeld_coefficient_mJ_per_K2_per_mol_of_atoms": 0.31, "density_g_per_cm3": 7.91, "volume_Å3_per_atom": 21.36, "magnetic_order": "antiferromagnetic", "kind_of_order_is_decided_in_this_method": true, "net_moment_μB_per_formula_unit": 0.0, "formation_energy_with_spin_orbit_eV_per_atom": -0.002, "band_gap_with_spin_orbit_eV": 0.0, "states_at_fermi_level_with_spin_orbit_per_eV_per_atom": 0.14, "dimensions_of_bonding": 3, "is_polar": false, "nearest_neighbours_Å": {"Fe–Sb": 2.55, "Fe–Te": 2.57}, "neighbours": {"Fe": "3 Sb (1 at 2.55 and 2 at 2.59 Å) and 3 Te (1 at 2.57 and 2 at 2.60 Å)", "Sb": "3 Fe (1 at 2.55 and 2 at 2.59 Å) and 1 Te at 2.90 Å [1 more Te at 3.50 Å]", "Te": "3 Fe (1 at 2.57 and 2 at 2.60 Å) and 1 Sb at 2.90 Å"}, "shortest_distances_of_other_pairs_Å": {"Sb–Sb": 3.54, "Fe–Fe": 3.63}, "lowest_mixture_of_other_formulas": [{"formula": "FeTe", "space_group": "Cmme", "share_of_atoms": 0.667, "formation_energy_eV_per_atom": -0.134, "structure_is_from": "the Materials Project"}, {"formula": "Sb", "share_of_atoms": 0.333}], "energy_above_that_mixture_meV_per_atom": 82}, "measured": ["Measured: density 7.97 g/cm³ (arsenopyrite type, 298 K, X-ray density)."], "structure": {"cell": {"a": 6.573, "b": 6.41, "c": 6.565, "beta": 112.06}, "sites": [["Fe", "4e", 0.2474, 0.0008, 0.2469], ["Sb", "4e", 0.3581, 0.1459, 0.6417], ["Te", "4e", 0.1496, 0.6373, 0.3484]], "relaxed_in": "r²SCAN", "before_relaxation": {"source": "a calculated one from the Materials Project", "space_group": "P2_1/c", "cell": {"a": 6.542, "b": 6.381, "c": 6.564, "beta": 114.88}, "sites": [["Fe", "4e", 0.223, 0, 0.2124], ["Sb", "4e", 0.3617, 0.1439, 0.624], ["Te", "4e", 0.1508, 0.6428, 0.3325]]}}, "notes_on_the_results": {"notes": ["Through its 3 Te, Fe shares an edge with 1 Fe, and corners with 4 Fe (Fe–Te–Fe 125°). That count leaves out Sb.", "The formation energy is relative to ferromagnetic bcc Fe, rhombohedral Sb and trigonal Te.", "Another structure of this formula, one from the Materials Project in space group P2/m, lies 24 meV per atom above the crystal.", "It has no gap, as the valence and conduction bands overlap, by at least 0.33 eV.", "With spin–orbit coupling it has no gap, as the valence and conduction bands overlap by at least 0.35 eV. Without it there is none, as they overlap by at least 0.33 eV. The two overlaps come from different k-points, so a change in them needn't all be the coupling's."]}, "run_times": {"relaxation_and_ground_state": ["r²SCAN single point, 5 runs (12 atoms): from 10 s (48 k-points, light settings) to 27 s (192 k-points) on 4 vCPUs (AMD EPYC), summing to 98 s.", "r²SCAN single point, 18 runs (spin-polarised): from 14 s (12 atoms, 150 k-points, light settings) to 46 s (12 atoms, 352 k-points) on 16 vCPUs (AMD EPYC), summing to 6.8 min.", "r²SCAN relaxation, 5 runs: from 15 s (12 atoms, 72 k-points, 7 steps) to 79 s (12 atoms, 150 k-points, spin-polarised, 9 steps) on 16 vCPUs (AMD EPYC), summing to 3.5 min.", "r²SCAN single point with band energies, 3 runs (12 atoms, 352 k-points, spin-polarised): from 49 s (bands at 53 k-points) to 65 s (bands at 45 k-points) on 16 vCPUs (AMD EPYC), summing to 3.0 min.", "r²SCAN single point with density of states (12 atoms, 80 k-points, 640-point k-mesh for the density of states, spin-polarised): 66 s on 16 vCPUs (AMD EPYC).", "r²SCAN+SOC single point with density of states (12 atoms, 80 k-points, 640-point k-mesh for the density of states): 5.8 min on 16 vCPUs (AMD EPYC).", "r²SCAN+SOC single point with band energies (12 atoms, 80 k-points, bands at 15 k-points): 2.4 min on 16 vCPUs (AMD EPYC).", "Together these used 6.1 vCPU-hours."]}}